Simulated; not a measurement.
{"formula": "Pd6ZnBi", "space_group": "P4/mmm", "property": "optical response and colour of a metal", "method": {"name": "r²SCAN", "program": "dft", "known_error": "In our tests on 21 metals, its reflectance near 633 nm missed the measured one by 4 percentage points in the median, but by 19 to 28 in copper, TiN and AuAl₂, and in an earlier test by 38 in VN."}, "notes": ["The spectrum is that of independent particles, without local fields or spin–orbit coupling. The free electrons' damping isn't calculated, but taken as 0.1 eV. The transitions between bands are smeared by 0.1 eV, and their lifetimes, which would smooth peaks and dips, are left out.", "A reflectance is a flat surface's at normal incidence, and the colour is that of its mirror reflection in daylight. They and ε are means over polarisations. The film is free-standing and has that mean ε, and the sunlight is AM1.5G. The sphere is far smaller than the wavelength, and a value for a range is a mean over photon energy.", "The lowest plasmon is taken as the first energy at which ε₁ rises through zero with an ε₂ under 2, or under 5 if that zero is sharp."], "values": {"unscreened_plasma_energy_of_free_electrons_eV": 3.78, "least_unscreened_plasma_energy_over_polarisations_eV": 3.63, "polarisation_of_plasmon_and_onset": "along c", "lowest_plasmon_eV": null, "interband_onset_eV": null, "reflectance_percent": {"450 nm": 65, "550 nm": 66, "633 nm": 66, "650 nm": 66}, "permittivity_at_633_nm": {"ε1": -7.5, "ε2": 35}, "interband_ε2": {"0.5 eV": 35, "0.75 eV": 36, "1 eV": 41, "1.25 eV": 44, "1.5 eV": 46, "2 eV": 34, "3 eV": 13, "5 eV": 5.3}, "plasmonic_quality_−ε1/ε2_at_633_nm": 0.21, "colour_CIELAB": {"L*": 85, "a*": 0, "b*": 1, "C*": 1}, "sunlight_absorbed_by_an_opaque_piece_percent": 36, "daylight_through_a_10_nm_film_percent": 15, "width_of_hyperbolic_range_eV": 0.0, "absorption_of_a_small_sphere_in_water_um2_per_um3": {"400 to 700 nm": 12, "700 to 1350 nm": 3.0}, "mean_interband_ε2_from_800_to_2500_nm": 41}, "structure": {"cell": {"a": 4.009, "c": 7.892}, "sites": [["Pd", "1a", 0, 0, 0], ["Pd", "1b", 0, 0, 0.5], ["Pd", "4i", 0, 0.5, 0.2348], ["Zn", "1c", 0.5, 0.5, 0], ["Bi", "1d", 0.5, 0.5, 0.5]], "relaxed_in": "r²SCAN", "starting_structure": "a calculated one from the Alexandria database"}, "ground_state": {"method": "r²SCAN", "program": "dft", "energy_above_hull_meV_per_atom": 19, "magnetic_order": "none"}, "notes_on_the_results": {"notes": ["The free electrons' plasma energy is 3.78 eV (3.6 across c and 4.1 along c). The plasmon is given for light polarised along c, where the crystal conducts best. That polarisation's ε₁ first rises through zero at 0.62 eV, but with an ε₂ of 38 that is too damped to count as a plasmon. That polarisation has no plasmon up to 24 eV.", "Up to 8 eV, the mean ε₂ of the transitions between bands has a local peak of 47 at 1.4 eV. For light polarised along c, the ε₂ of the transitions between bands is already over 1 at 0.3 eV, the lowest energy that is looked at, so no onset is given.", "At 633 nm, depending on the polarisation, it reflects 67% across c and 65% along c, a contrast of 2 points.", "The absorption of a small sphere of it in water has no strong, clear peak between 0.5 and 5 eV, but rises to 92 μm² per μm³ by 5 eV. The sphere's plasmon needs ε₁ near −3.5 and a small ε₂.", "From 1.62 eV to 1.92 eV, ε₁ is negative for one polarisation and positive for another, and that is the widest of several such stretches. But to count as hyperbolic it has to be larger in size than ε₂ in both, and no such range is 0.05 eV wide. Within that stretch it comes nearest at 1.65 eV, where ε is −2.3 + 46i across c and 1.9 + 40i along c."]}, "run_times": {"this_property": ["r²SCAN single point with independent-particle optics (8 atoms, 486 k-points, 69 empty bands, k·p interpolation between the k-points): 16 min on 4 vCPUs (AMD EPYC)."]}}